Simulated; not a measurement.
{"formula": "Al2Te2IBr", "space_group": "Cm", "property": "spin–orbit splittings at the band edges", "method": {"name": "r²SCAN with spin–orbit coupling", "program": "dft", "known_error": "In our tests on 11 semiconductors with no atom heavier than tellurium, r²SCAN's split-off energies were typically 5% under the measured ones (in Carrier and Wei, arXiv:cond-mat/0403409), while its gaps are usually too narrow, and its spin splittings have had only one test against measurement (Sakano et al., arXiv:1205.3005)."}, "notes": ["The bands, and so the gap, were made self-consistent with spin–orbit coupling, with no atom moved.", "Coordinates of k are in the reciprocal axes of the conventional cell.", "The remaining notes are on the crystal's structure and ground state.", "The gap in r²SCAN+rVV10 is typically 20 to 30% too narrow, by our tests.", "With spin–orbit coupling a gap in r²SCAN+rVV10 is usually too narrow, so it needn't be nearer the real one than the gap without."], "caution": "The crystal's structure or ground state is in some doubt; see the notes after the results.", "values": {"r²SCAN_gap_without_the_coupling_eV": 2.22, "r²SCAN_gap_with_the_coupling_eV": 1.98, "valence_top_at": "near k = (0, 0.01, 0)", "conduction_bottom_at": "zone-boundary point k = (0, 0, 0.5)", "valence_spin_splitting_meV": 14, "valence_spin_splitting_coefficient_α_eV_Å": 0.33, "conduction_spin_splitting_meV": 0, "conduction_spin_splitting_coefficient_α_eV_Å": "under 0.05"}, "structure": {"cell": {"a": 15.705, "b": 4.085, "c": 6.686, "beta": 94.14}, "sites": [["Al", "2a", 0, 0, 0], ["Al", "2a", 0.3394, 0, 0.0816], ["Te", "2a", 0.4985, 0, 0.2542], ["Te", "2a", 0.8406, 0, 0.8272], ["I", "2a", 0.2283, 0, 0.3291], ["Br", "2a", 0.1006, 0, 0.7725]], "relaxed_in": "r²SCAN+rVV10", "starting_structure": "a calculated one from the Open Quantum Materials Database"}, "ground_state": {"method": "r²SCAN+rVV10", "program": "dft", "energy_above_hull_meV_per_atom": 19, "magnetic_order": "none"}, "notes_on_the_results": {"notes": ["Without the coupling, neither edge is a threefold level that lies clear of the other bands, so no split-off energy is given.", "Spins at the valence edge: the band's two branches lie 14 meV apart. The edge lies 0.021 Å⁻¹ from Γ, where time reversal makes them meet, and 2.0 meV higher than the band there. Near Γ they part by 2αk, with a linear coefficient α of 0.33 eV Å along [0 1 0] and next to nothing across it. The spins keep mostly to one axis, roughly along [1 0 −2]. Their component along it makes up 100% of their squared length, with each direction of k weighted by its splitting squared. Rashba's pattern makes up 52% of the spins' squared length, with the same weights.", "Spins at the conduction edge: the band's two branches lie within 1 meV of each other. Near the zone-boundary point k = (0, 0, 0.5) they have no splitting that is linear in k, or one with a coefficient under 0.05 eV Å. The fit gives about 0.013, which is too small to be resolved here.", "The remaining notes are on the crystal's structure and ground state.", "The crystal's relaxation moved far from the starting structure."]}, "run_times": {"this_property": ["r²SCAN single point, 2 runs (6 atoms): 10 s (48 k-points) and 31 s (200 k-points) on 4 vCPUs (Intel Xeon).", "r²SCAN single point with band energies, 3 runs (6 atoms, 48 k-points): from 11 s (bands at 23 k-points) to 18 s (bands at 22 k-points) on 4 vCPUs, summing to 47 s.", "r²SCAN+SOC single point with band energies (6 atoms, 48 k-points, with a search for the band edges over many further k-points): 17 s on 16 vCPUs (AMD EPYC).", "Together these used 10 vCPU-minutes."]}}